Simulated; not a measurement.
{"formula": "TlCeMo2O8", "space_group": "P-3m1", "property": "orbital make-up of the electronic states", "method": {"name": "r²SCAN+U (U = 1 eV on Ce and 2.7 eV on Mo), with Löwdin's projections of the states", "program": "dft", "known_error": "We haven't tested it with a U on an f shell, and without a U another choice of orbitals often changes a share by 10 to 60% of itself, and typically moves a centre by 0.1 eV, or by 0.3 for an early metal's d and 0.7 for a metal's p."}, "notes": ["The DFT code projects the states on free atoms' orbitals, made orthogonal by Löwdin's method, and our own script averages over energy, so counts and shares are approximate.", "A shell's centre is the mean energy of the middle 80% of its filled states, over all its element's atoms, and its marks are the means around their 10% and 90% points. Its count includes its share of the bonds, so a formally empty shell has one too.", "What a shell has below the lowest energy that is counted, as in the 2s bands of N, O and F, is left out, so its count can be short.", "Energies are from the valence-band top, and states are counted down to −12 eV, or −17 for Tl 6s. A shell may have gaps between its marks, so its centre is a mean and needn't be a level. Weight in a distant band can pull a mark far out, and the centre too.", "The U lowers the filled states of the shell that it acts on and raises the empty ones, so these figures depend on its size.", "The shares of the highest filled and the lowest empty state are means over any states that are degenerate with them. Those within 0.3 eV can differ, since a flatter band nearby can outweigh that state.", "The rest of the states lies in shells that aren't named, such as most elements' outer s, or in no orbital, as between the atoms. Most metals' empty p shells aren't projected on, so their neighbours' counts and shares take in part of that weight.", "The d shell of Ce is wide enough to take in part of the neighbours' states, so its weight in the filled states can be too high.", "These states are calculated without spin–orbit coupling, which would split Ce 4f and Tl 6p.", "The remaining notes are on the crystal's structure and ground state.", "In our tests on UO₂, CeO₂ and CeF₃, the gap in r²SCAN+U was about 1 to 3 eV too narrow (against the measured gaps in Chen and Kaltsoyannis, J. Phys. Chem. C 126, 11426, 2022; Lukens et al., Chemical Science, 2023; and Itoh et al., Journal of Luminescence, 2009).", "r²SCAN+U can choose the wrong magnetic order, or give one to a crystal that really has none."], "caution": "The crystal's structure or ground state is in some doubt; see the notes after the results.", "structure": {"cell": {"a": 6.095, "c": 7.675}, "sites": [["Tl", "1a", 0, 0, 0], ["Ce", "1b", 0, 0, 0.5], ["Mo", "2d", "1/3", "2/3", 0.2269], ["O", "2d", "1/3", "2/3", 0.0028], ["O", "6i", 0.1738, 0.8262, 0.3038]], "relaxed_in": "r²SCAN+U (U = 1 eV on Ce and 2.7 eV on Mo)", "starting_structure": "a calculated one from the Alexandria database"}, "values": {"filled_shells": {"Tl 6s": {"electrons_per_atom": 1.9, "centre_eV": -4.82, "lower_mark_eV": -7.1, "upper_mark_eV": -3.1}, "Tl 6p": {"electrons_per_atom": 0.4, "centre_eV": -5.18, "lower_mark_eV": -6.6, "upper_mark_eV": -3.8}, "Ce 5d": {"electrons_per_atom": 1.0, "centre_eV": -5.54, "lower_mark_eV": -6.9, "upper_mark_eV": -3.8}, "Ce 4f": {"electrons_per_atom": 1.2, "centre_eV": -0.31, "lower_mark_eV": -4.1, "upper_mark_eV": 0.0}, "Mo 4d": {"electrons_per_atom": 3.4, "centre_eV": -6.24, "lower_mark_eV": -6.9, "upper_mark_eV": -5.5}, "O 2p": {"electrons_per_atom": 4.7, "centre_eV": -4.57, "lower_mark_eV": -6.5, "upper_mark_eV": -3.3}}, "shares_within_0.3_eV_of_the_valence_band_top_percent": {"Ce 4f": 100}, "shares_within_0.3_eV_of_the_conduction_band_bottom_percent": {"Mo 4d": 48, "O 2p": 24, "Ce 5d": 11, "Ce 4f": 10, "Tl 6p": 4, "the rest": 4}, "shares_of_the_highest_filled_state_percent": {"Ce 4f": 100}, "shares_of_the_lowest_empty_state_percent": {"Mo 4d": 52, "O 2p": 20, "Ce 5d": 18, "Tl 6p": 8, "the rest": 2}, "other_spins_edge_below_the_valence_band_top_eV": 2.87, "other_spins_edge_above_the_conduction_band_bottom_eV": 0.04, "top_and_bottom_have_opposite_spins": false}, "ground_state": {"method": "r²SCAN+U", "program": "dft", "energy_above_hull_meV_per_atom": 44, "magnetic_order": "ferromagnetic", "kind_of_order_is_decided_in_this_method": false}, "notes_on_the_results": {"notes": ["The remaining notes are on the crystal's structure and ground state.", "The crystal lies 44 meV per atom above another structure of this formula, one from the Materials Project in space group Pbcn.", "The magnetic order is undecided, since the lowest states are too close to rank with confidence.", "The electrons with a U may settle in several states, and this is the lowest that a search found in this cell."]}, "run_times": {"this_property": ["r²SCAN+U single point with density of states (12 atoms, 100 k-points, 968-point k-mesh for the density of states, spin-polarised): 55 s on 16 vCPUs (Intel Xeon)."]}}